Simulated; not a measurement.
{"formula": "Zr2Ni2Rh4B", "space_group": "I4/mmm", "property": "Bader charges", "method": {"name": "r²SCAN, with Bader's analysis of the density", "program": "our DFT code", "known_error": "In our tests on over 100 crystals, our DFT code's and VASP's mean charges of an element differed by 0.01 e in the median, and by about 0.3 e at most, in perchlorates, where our DFT code's match a calculation with all the electrons."}, "notes": ["A Bader charge is not an oxidation state: in a salt it's usually smaller, and in an alloy it also counts how the atoms share the space.", "Our own script averages the atoms' charges, and gives any maximum of the density on a bond between two like atoms of a non-metal or metalloid to those atoms.", "Electrons between the atoms, as in an electride, count as an atom's unless the density has a maximum there."], "caution": "The crystal's structure or ground state is in some doubt; see the notes after the results.", "values": {"mean_charges_e": {"Zr": 1.77, "Ni": -0.26, "Rh": -0.76, "B": 0.03}, "mean_basin_volumes_Å3": {"Zr": 12.2, "Ni": 12.4, "Rh": 16.8, "B": 6.2}}, "structure": {"cell": {"a": 5.66, "c": 7.646}, "sites": [["Zr", "4d", 0, 0.5, 0.25], ["Ni", "4e", 0, 0, 0.2578], ["Rh", "8h", 0.257, 0.257, 0], ["B", "2a", 0, 0, 0]], "relaxed_in": "r²SCAN", "starting_structure": "a calculated one from the Alexandria database"}, "ground_state": {"method": "r²SCAN", "program": "our DFT code", "energy_above_hull_meV_per_atom": 0, "magnetic_order": "ferromagnetic", "kind_of_order_is_decided_in_this_method": false}, "notes_on_the_results": {"notes": ["The remaining notes are on the crystal's structure and ground state.", "The magnetic order is undecided, since the lowest states are too close to rank with confidence. DFT often gives a metal weak moments that the real one lacks, so this one's may not be real."]}, "run_times": {"this_property": ["Our DFT code, r²SCAN single point with Bader charges (9 atoms, 9×9×9 k-mesh, spin-polarised): 69 s on 4 vCPUs (AMD EPYC)."]}}